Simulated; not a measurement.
{"formula": "MnPtSn", "space_group": "F-43m", "property": "relaxed structure and ground state", "method": {"name": "vdW-DF2", "program": "VASP 6.6.1", "in_general": "The crystal is relaxed with density functional theory in VASP, a plane-wave PAW code, using vdW-DF2, a nonlocal van der Waals functional, with spin. DFT starts from a learned potential's guess (PET-MAD or PET-OMat) where that lies near the starting structure, and from the starting structure too where the guess goes far. A few collinear magnetic orders are tried wherever a moment survives, and the relaxation keeps the starting symmetry unless such an order lowers it. All this is at 0 K, for perfectly ordered crystals, without zero-point energy, spin–orbit coupling or a Hubbard U. VASP gives the energies, forces and stresses, and our own optimiser moves the atoms and the cell, with the stress corrected for the finite cutoff.", "caveats": ["This functional's exchange is a GGA's, which makes a magnetic insulator's gap far too narrow, or closes it. In our test rev-vdW-DF2 gave NiCl₂ 1.0 eV, where HSE06 gave 4.2."]}, "notes": ["This functional's exchange is a GGA's, which makes a magnetic insulator's gap far too narrow, or closes it. In our test rev-vdW-DF2 gave NiCl₂ 1.0 eV, where HSE06 gave 4.2."], "structure": {"cell": {"a": 6.416}, "sites": [["Mn", "4a", 0, 0, 0], ["Pt", "4c", 0.25, 0.25, 0.25], ["Sn", "4b", 0.5, 0.5, 0.5]], "relaxed_in": "vdW-DF2", "starting_structure": "a measured one from the Crystallography Open Database", "before_relaxation": {"space_group": "F-43m", "cell": {"a": 6.263}, "sites": [["Mn", "4a", 0, 0, 0], ["Pt", "4c", 0.25, 0.25, 0.25], ["Sn", "4b", 0.5, 0.5, 0.5]]}}, "values": {"volume_Å3_per_atom": 22.01, "density_g_per_cm3": 9.27, "formation_energy_eV_per_atom": -0.285, "band_gap_eV": 0.0, "magnetic_order": "ferromagnetic", "net_spin_moment_μB_per_formula_unit": 3.81, "largest_atomic_spin_moment_μB": 3.87}, "measured": ["Measured at an unlisted temperature: a = 6.263 Å (Masumoto and Watanabe, Transactions of the Japan Institute of Metals, 1973; COD 1522488). The relaxed volume is 7.5% larger."], "notes_on_the_results": {"notes": ["Relaxed MnPtSn: space group F-43m, 3 atoms in the primitive cell, 22.01 Å³ per atom, 9.27 g/cm³", "Neighbours: Mn has 4 Pt at 2.78 Å and 6 Sn at 3.21 Å. Pt has 4 Sn at 2.78 Å and 4 Mn at 2.78 Å. Sn has 4 Pt at 2.78 Å and 6 Mn at 3.21 Å.", "Formation energy: −0.285 eV per atom, from antiferromagnetic γ-Mn (space group I4/mmm, not its usual form), fcc Pt (space group Fm-3m) and grey Sn (space group Fd-3m).", "Magnetism: ferromagnetic, with a net moment of 3.81 μB per formula unit (μ₀M = 0.673 T). The moments within atomic spheres, whose radii are about 0.4 of each atom's shortest bond and so grow with it, are Mn 3.87, Pt 0.06, Sn −0.09 μB.", "This is the lowest state found from five collinear starts. On the structure relaxed from parallel spins, rougher runs with fewer k-points give the states these energies in meV per Mn, by the share of Mn–Mn pairs that are opposed: parallel, 0; 1/4 at 4.54 Å and half at 6.42 Å, +5.7; half at 4.54 Å and all at 6.42 Å, +47; 2/3 at 4.54 Å and 1/3 at 6.42 Å, +57. With each relaxed and with the full k-points, the best other state lies 12.8 meV per Mn higher. The best other state turns over less often than the simplest orders do, as with two layers up and two down, or unevenly, as with one spin in four. The lowest of those simplest orders lies at +47 meV per Mn with the full k-points. The list leaves out further states, from +89 up.", "Band gap (vdW-DF2): none, so it is a metal. The density of states at the Fermi level, averaged over about 0.1 eV, is 0.79 per eV per atom. Its spin polarisation is 35%, in favour of the minority spin."]}, "run_times": {"this_calculation": ["VASP, vdW-DF2 single point, 10 runs (spin-polarised): from 22 s (3 atoms, 4×4×4 k-mesh, light settings) to 11 min (12 atoms, 432 k-points) on 16 vCPUs, summing to 27 min.", "The learned potential PET-OMat, finite-difference Hessian to precondition DFT's relaxation, 5 runs: from 12 s (3 atoms) to 16 s (12 atoms) on 4 vCPUs (AMD EPYC), summing to 68 s.", "VASP, vdW-DF2 relaxation, 5 runs (spin-polarised): from 1.9 min (3 atoms, 7×7×7 k-mesh, 3 steps) to 14 min (12 atoms, 100 k-points, 4 steps) on 16 vCPUs, summing to 34 min.", "VASP, vdW-DF2 single point with band energies (3 atoms, 12×12×12 k-mesh, bands at 72 k-points, spin-polarised): 68 s on 16 vCPUs (AMD EPYC).", "Together these used 17 vCPU-hours."]}}